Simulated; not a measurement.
{"formula": "Sr2ZnMoO6", "space_group": "I4/m", "property": "phonon spectrum", "method": {"name": "harmonic phonons by finite displacements in r²SCAN", "program": "Our DFT code for the forces and phonopy 4.13 for the interpolation, with our own scripts for the force constants and sums", "known_error": "In our tests of r²SCAN, 11 of 136 crystals with a measured structure had an imaginary mode, and in 7 crystals whose lowest mode was at 20i to 73i cm⁻¹, VASP's lay within 9 cm⁻¹ of it."}, "notes": ["The LO–TO splitting is from Born charges and ε∞ found by perturbation theory in our DFT code with r²SCAN.", "The zone's boundary is listed only where a wave doubles the cell.", "A negative frequency is an imaginary one.", "Wavevectors q are in the reciprocal axes of the conventional cell.", "The remaining notes are on the crystal's structure and ground state.", "The gap in r²SCAN is typically 20 to 30% too narrow, by our tests."], "caution": "Some of these results are doubtful; see the notes after them.", "values": {"has_imaginary_modes": null, "highest_frequency_cm-1": 813, "optical_frequencies_at_gamma_cm-1": [27, 27, 131, 131, 139, 139, 145, 159, 172, 172, 178, 185, 236, 236, 256, 325, 328, 328, 438, 438, 441, 526, 529, 598, 598, 599, 813], "frequencies_at_zone_boundary_cm-1": {"q = (1/2, 1/2, 0)": [17, 82, 92, 94, 103, 123, 132, 136, 138, 157, 190, 203, 207, 237, 237, 253, 254, 282, 385, 389, 389, 392, 432, 466, 531, 591, 597, 622, 716, 787], "q = (1/2, 0, 1/2)": [63, 84, 86, 96, 102, 111, 139, 154, 157, 170, 183, 193, 202, 213, 214, 219, 264, 290, 347, 359, 409, 414, 442, 462, 503, 512, 600, 605, 774, 795], "q = (0, 0, 1)": [78, 78, 94, 94, 96, 125, 125, 129, 134, 190, 190, 204, 215, 232, 232, 240, 240, 280, 381, 381, 390, 390, 442, 463, 541, 592, 592, 612, 716, 785]}, "dispersion_cm-1": {"(ζ, 0, 0)": {"ζ = 0": [0, 0, 0, 27, 27, 131, 139, 139, 145, 146, 159, 172, 178, 185, 232, 236, 256, 259, 325, 328, 434, 438, 438, 441, 526, 529, 598, 599, 751, 813], "ζ = 1/6*": [-21, 29, 53, 64, 65, 131, 134, 137, 140, 141, 158, 176, 184, 194, 232, 244, 256, 260, 328, 328, 432, 436, 441, 442, 524, 525, 597, 598, 753, 812], "ζ = 1/2*": [65, 73, 93, 103, 107, 112, 135, 149, 161, 163, 168, 184, 212, 214, 225, 234, 279, 281, 342, 350, 403, 418, 448, 457, 510, 533, 593, 604, 761, 796], "ζ = 1": [78, 78, 94, 94, 96, 125, 125, 129, 134, 190, 190, 204, 215, 232, 232, 240, 240, 280, 381, 381, 390, 390, 442, 463, 541, 592, 592, 612, 716, 785]}, "(ζ, ζ, 0)": {"ζ = 0": [0, 0, 0, 27, 27, 131, 139, 139, 145, 146, 159, 172, 178, 185, 232, 236, 256, 259, 325, 328, 434, 438, 438, 441, 526, 529, 598, 599, 751, 813], "ζ = 5/24*": [-35, 59, 75, 101, 102, 126, 127, 134, 140, 155, 156, 180, 192, 206, 223, 245, 255, 265, 337, 339, 430, 431, 437, 449, 526, 543, 594, 595, 746, 809], "ζ = 1/4": [-11, 66, 75, 106, 111, 122, 127, 132, 151, 158, 159, 181, 193, 208, 219, 246, 262, 266, 349, 351, 422, 423, 432, 453, 529, 565, 595, 601, 737, 803], "ζ = 1/2": [17, 82, 92, 94, 103, 123, 132, 136, 138, 157, 190, 203, 207, 237, 237, 253, 254, 282, 385, 389, 389, 392, 432, 466, 531, 591, 597, 622, 716, 787]}, "(0, 0, ζ)": {"ζ = 0": [0, 0, 0, 27, 27, 131, 131, 139, 139, 145, 159, 172, 172, 185, 236, 236, 256, 258, 328, 328, 438, 438, 441, 450, 526, 529, 598, 598, 747, 813], "ζ = 1/12*": [-11, -11, 23, 38, 38, 131, 131, 138, 138, 144, 160, 172, 172, 185, 236, 236, 257, 257, 329, 329, 438, 438, 441, 450, 527, 529, 598, 598, 747, 813], "ζ = 1/2*": [61, 61, 102, 102, 113, 122, 130, 130, 148, 148, 168, 187, 189, 189, 217, 248, 248, 268, 344, 344, 423, 423, 445, 453, 535, 561, 596, 596, 733, 807], "ζ = 1": [78, 78, 94, 94, 96, 125, 125, 129, 134, 190, 190, 204, 215, 232, 232, 240, 240, 280, 381, 381, 390, 390, 442, 463, 541, 592, 592, 612, 716, 785]}}, "density_of_states": {"bin_width_cm-1": 50, "percent_of_modes": [1, 12, 14, 14, 12, 7, 3, 6, 8, 3, 5, 5, 4, 0, 2, 4, 1], "percent_imaginary": 0.2}, "mean_frequency_cm-1": null, "zero_point_energy_meV_per_atom": null, "vibrational_entropy_J_per_K_mol_atoms": null, "isochoric_heat_capacity_J_per_K_mol_atoms": null}, "structure": {"cell": {"a": 5.562, "c": 8.019}, "sites": [["Sr", "4d", 0, 0.5, 0.25], ["Zn", "2a", 0, 0, 0], ["Mo", "2b", 0, 0, 0.5], ["O", "4e", 0, 0, 0.2607], ["O", "8h", 0.2189, 0.302, 0]], "relaxed_in": "r²SCAN", "starting_structure": "a measured one from the Crystallography Open Database"}, "ground_state": {"method": "r²SCAN", "program": "our DFT code", "energy_above_hull_meV_per_atom": 3, "magnetic_order": "none"}, "notes_on_the_results": {"notes": ["The force constants are from frozen waves at 4 distinct wavevectors, on a superlattice that is at least 11 Å across. One more wave was calculated, where the interpolation was imaginary.", "It isn't settled whether any mode is imaginary. The lowest calculated mode is 11i cm⁻¹ at q = (1/4, 1/4, 0). That mode's stiffness is within the calculation's noise of zero. It has 71% of its kinetic energy on O and 25% on Sr. O moves furthest.", "The optical frequencies at Γ are without the shift of the longitudinal modes, which takes none above the highest.", "The sums over the modes don't count as values, since they need every mode to be real, which is in doubt. With every imaginary mode, which is 0.2% of all, taken as a real one of the same size, the sums over the zone give a mean frequency of 306 cm⁻¹, a zero-point energy of 56.9 meV per atom, and at 298 K an entropy of 23.9 and a heat capacity of 20.2 J/(K·mol of atoms). The lowest gap in the spectrum runs from 297 to 325 cm⁻¹.", "The dispersion's lines are in the reciprocal axes of the conventional cell, and run from Γ up to the wave that doubles the primitive cell. A point with * is interpolated, which is least sure for the lowest branches, and can make a real mode imaginary. At ζ = 0 the longitudinal modes have their shift for that direction. A mode with * that lies below the lowest calculated one may be the interpolation's own error. Here the interpolation may well make the lowest modes too soft."]}, "run_times": {"this_property": ["Our DFT code, r²SCAN single point, 13 runs (10 atoms, 128 k-points): 8 to 25 s each on 4 vCPUs (AMD EPYC), summing to 3.5 min.", "Our DFT code, r²SCAN single point, 43 runs: from 9 s (20 atoms, 64 k-points) to 28 s (40 atoms, 32 k-points) on 16 vCPUs, summing to 10 min.", "Our DFT code, r²SCAN DFPT permittivity and Born charges with their ground state (10 atoms, 5×5×5 k-mesh, further k-points of its own for the field's response): 10 s on 16 vCPUs (AMD EPYC).", "phonopy, phonon spectrum and thermal properties from given force constants (10 atoms): 7 s on 4 vCPUs (AMD EPYC).", "phonopy, phonon density of states from given force constants (10 atoms): 4 s on 4 vCPUs (AMD EPYC).", "phonopy, phonon dispersion from given force constants (10 atoms): 2 s on 4 vCPUs (AMD EPYC).", "Together these used 3.0 vCPU-hours."]}}